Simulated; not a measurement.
{"formula": "Bi3(TeO6)(BO3)", "space_group": "P6_3", "property": "relaxed structure and ground state", "method": {"name": "r²SCAN0", "program": "dft", "in_general": "The crystal is relaxed with density functional theory in a plane-wave PAW code, using r²SCAN0, a hybrid of r²SCAN with a quarter of exact exchange, with spin. DFT starts from a learned potential's guess (PET-MAD or PET-OMat) where that lies near the starting structure, and from the starting structure too where the guess goes far. A few collinear magnetic orders are tried wherever a moment survives, and the relaxation keeps the starting symmetry unless such an order lowers it. All this is at 0 K, for perfectly ordered crystals, without zero-point energy, spin–orbit coupling, a Hubbard U or long-range dispersion forces. Here r²SCAN relaxes each crystal first and searches its magnetic orders. r²SCAN0 then relaxes it again on a coarser k-mesh, and its energy is corrected to the usual mesh by the change that r²SCAN shows between the two. In HSE06, where we tested it, that leaves an error of about 2 meV per atom in an insulator, and up to 20 in a metal. Where both functionals give a crystal no moments and a gap of over 0.15 eV, and r²SCAN shows that the coarser mesh displaces its structure, that is corrected in the same way.", "caveats": ["Spin–orbit coupling, which is left out, may narrow this gap. In our tests on 266 insulators with bismuth, pooled over methods from PBE and r²SCAN to hybrids and G₀W₀, it took 0.45 eV off the gap in the median, and up to 1.7."]}, "values": {"volume_Å3_per_atom": 13.89, "density_g_per_cm3": 7.76, "formation_energy_eV_per_atom": -1.494, "band_gap_eV": 5.12, "least_direct_gap_eV": 5.24, "magnetic_order": "none"}, "structure": {"cell": {"a": 8.713, "c": 5.917}, "sites": [["Bi", "6c", 0.0466, 0.346, 0], ["B", "2a", 0, 0, 0.1793], ["Te", "2b", "1/3", "2/3", 0.5225], ["O", "6c", 0.0822, 0.1807, 0.6751], ["O", "6c", 0.1248, 0.5835, 0.7058], ["O", "6c", 0.2145, 0.7546, 0.3391]], "relaxed_in": "r²SCAN0", "starting_structure": "a measured one from the Crystallography Open Database", "before_relaxation": {"space_group": "P6_3", "cell": {"a": 8.751, "c": 5.898}, "sites": [["Bi", "6c", 0.0479, 0.3462, 0], ["B", "2a", 0, 0, 0.1819], ["Te", "2b", "1/3", "2/3", 0.5256], ["O", "6c", 0.0804, 0.1813, 0.6736], ["O", "6c", 0.126, 0.5853, 0.7111], ["O", "6c", 0.2135, 0.7536, 0.339]]}}, "measured": ["Measured at an unlisted temperature: a = 8.751 Å and c = 5.898 Å (Xia et al., Journal of the American Chemical Society, 2016; COD 4125285). The relaxed volume is 0.6% smaller. In the measured cell, the relaxed fractional coordinates put every atom within 0.03 Å of its measured place."], "notes_on_the_results": {"notes": ["Relaxed Bi₃(TeO₆)(BO₃): space group P6_3, 28 atoms in the primitive cell, 13.89 Å³ per atom, 7.76 g/cm³", "Neighbours: Bi has 6 O at 2.20 to 2.52 Å. B has 3 O at 1.37 Å. Te has 6 O (3 at 1.91 and 3 at 1.92 Å) [TeO₆ octahedron, angles 83 to 96°]. O1 has 1 B at 1.37 Å and 2 Bi at 2.25 and 2.51 Å. O2 has 1 Te at 1.92 Å and 2 Bi at 2.24 and 2.52 Å. O3 has 1 Te at 1.91 Å and 2 Bi at 2.20 and 2.51 Å.", "Formation energy: −1.494 eV per atom, from rhombohedral Bi (space group R-3m), α-rhombohedral B (space group R-3m), trigonal Te (space group P3_121) and O₂ molecules.", "Magnetism: no moments.", "r²SCAN had relaxed the crystal to 14.05 Å³ per atom.", "Band gap (r²SCAN0): 5.12 eV, indirect, from a point near k = (0, 0, 0.18) to Γ. At their nearest, the two edges' k-points lie 0.19 Å⁻¹ apart. The least direct gap is 5.24 eV, at a point near k = (0, 0, 0.09). Spin–orbit coupling, which is left out, may narrow this gap. In our tests on 266 insulators with bismuth, pooled over methods from PBE and r²SCAN to hybrids and G₀W₀, it took 0.45 eV off the gap in the median, and up to 1.7. On this structure r²SCAN's gap is 3.40 eV, and its least direct gap is 3.52 eV. Here k is in the reciprocal axes of the conventional cell."]}, "run_times": {"this_calculation": ["r²SCAN single point, 2 runs (28 atoms): 12 s (12 k-points) and 35 s (36 k-points, spin-polarised) on 4 vCPUs.", "r²SCAN single point, 2 runs (28 atoms, 175 k-points): 12 to 31 s each on 16 vCPUs (AMD EPYC).", "r²SCAN relaxation (28 atoms, 36 k-points, 7 steps): 17 s on 16 vCPUs (AMD EPYC).", "r²SCAN0 relaxation (28 atoms, 12 k-points, 8 steps): 73 s on 16 vCPUs (AMD EPYC).", "r²SCAN single point with band energies (28 atoms, 36 k-points, bands at 53 k-points): 20 s on 16 vCPUs (AMD EPYC).", "r²SCAN single point with band energies (28 atoms, 36 k-points, bands at 10 k-points): 39 s on 4 vCPUs (Intel Xeon).", "r²SCAN0 single point with band energies (28 atoms, 36 k-points, bands at 4 k-points): 85 s on 16 vCPUs (AMD EPYC).", "Together these used 69 vCPU-minutes."]}}